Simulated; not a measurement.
{"material": "amorphous In₅₈Sn₄₂ oxide", "family": "amorphous oxide semiconductors", "design": {"base": "Sn", "second": "In", "second_percent": 58, "third": null, "third_percent": 0, "fourth": null, "fourth_percent": 0}, "nominal_atomic_percent": {"In": 21.4, "O": 63.1, "Sn": 15.5}, "method": "One cell of this glass, which learned potentials quenched from the melt and DFT then relaxed. One cell's values scatter about the glass's. Springs kept the hot anions from pairing. So fast a quench leaves more disorder than a real glass has, and the composition may really crystallise or unmix. VASP then calculated the cells in r²SCAN+rVV10 at one k-point, without spin. A cell counts as relaxed if no force is over 0.15 eV/Å. A learned potential proposes how the ions follow a strain or a field, and directions in which it slides are pinned. That can leave one cell's modulus a fifth too high. The moduli are Voigt's averages, an upper bound. Neighbours are counted within 1.32 times the cation's usual distance to its three nearest anions, and their means are over the cations. The mean bond length averages each kind of bond's median. The formation energy is from the elements' crystals and molecules, whose runs had their own cutoff and k-meshes, with no correction. The electrons' responses are plain r²SCAN's. ε∞ is from our DFT code, by perturbation theory on a 3×3×3 mesh, with the cells as VASP had relaxed them. The ions' part of κ is VASP's, with Born charges from a finite field at one k-point. The spectrum is VASP's, of independent electrons on a 3×3×3 mesh, with the empty bands raised by HSE06's shift. Tauc's line is fitted where α is 30,000 to 200,000 per cm, and no gap is given where it ends well below the cells' lowest transitions. The index is at 633 nm, from our DFT code's ε∞, with that spectrum's dispersion.", "check_against_measurements": {"summary": "Against measurements on dense films and bulk glasses of oxides and oxynitrides, this method's mean error, and its root-mean-square error in a change, were: density 1% low and 5% (45 cases); Young's modulus 18% low and 21% (29 cases); index 1% high and 3% (34 cases); dielectric constant κ 3% low and 37% (76 cases); Tauc gap 13% low and 23% (31 cases, and 1 with no value). Over amorphous materials of all sorts, they were 1% high and 2% for 50 bond lengths, and 1% high and 13% for 53 coordination numbers. No formation energy or thermal conductivity was compared. Those cases had ε∞ from VASP's finite field at one k-point, so the index and κ with our DFT code's ε∞ haven't been compared with measurements.", "properties": {"density": {"bar": "met", "least_change_taken_as_resolved": "12%"}, "Young's modulus": {"bar": "missed, with an error in a change of 21% (23% among films), against a bar of 11% and 64% for predicting no change", "least_change_taken_as_resolved": "26%"}, "refractive index": {"bar": "missed, with an error in a change of 4.1% among films, against a bar of 3.5% and 19% for predicting no change", "least_change_taken_as_resolved": "7%"}, "dielectric constant κ": {"bar": "missed, with an error in a change of 37% (45% among films), against a bar of 15% and 90% for predicting no change", "least_change_taken_as_resolved": "57%"}, "mean bond length": {"bar": "missed, with an error in a change of 2.7% among films, against a bar of 2% and 22% for predicting no change", "least_change_taken_as_resolved": "4%"}, "mean coordination number": {"bar": "missed, with an error in a change of 13% (15% among films), against a bar of 10% and 69% for predicting no change", "least_change_taken_as_resolved": "17%"}}}, "atoms_in_the_cell": {"In": 22, "O": 65, "Sn": 16}, "density_g_per_cm3": 6.731, "youngs_modulus_gpa": 120.992, "mean_coordination": 5.842, "mean_bond_length_angstrom": 2.122, "formation_energy_ev_per_atom": -1.782, "static_dielectric_constant": 15.345, "refractive_index": 2.156, "bulk_modulus_gpa": 117.795, "shear_modulus_gpa": 45.526, "electronic_dielectric_constant": 4.379, "hse06_gap_between_levels_at_gamma_ev": 2.105, "failures": [], "structure_from_the_learned_potential": {"cubic_cell_side_angstrom": 11.061, "positions_angstrom": {"In": [[3.044, 6.016, 8.877], [10.702, 2.61, 3.337], [6.252, 10.748, 5.969], [7.384, 6.413, 3.31], [2.281, 4.171, 1.309], [5.254, 3.503, 6.831], [9.169, 4.416, 0.979], [8.205, 9.072, 8.565], [0.315, 4.097, 9.26], [1.852, 3.641, 5.947], [2.412, 0.582, 3.449], [5.798, 0.392, 9.829], [7.436, 3.369, 9.311], [3.119, 0.22, 7.704], [4.71, 7.029, 5.582], [0.033, 6.676, 7.302], [1.146, 1.416, 0.438], [4.708, 1.826, 1.754], [0.087, 9.881, 1.738], [4.423, 4.354, 3.553], [9.122, 8.593, 5.37], [2.899, 7.465, 2.53]], "O": [[10.175, 1.224, 10.926], [8.03, 6.797, 5.277], [4.282, 4.425, 8.598], [0.87, 0.242, 8.153], [7.641, 6.27, 1.014], [2.219, 8.038, 0.596], [9.359, 7.728, 3.159], [3.984, 3.191, 0.313], [4.629, 6.982, 10.079], [0.516, 0.786, 2.358], [6.292, 0.664, 0.909], [2.247, 10.701, 5.788], [3.692, 7.425, 7.412], [9.991, 9.887, 9.16], [1.913, 5.284, 10.546], [5.343, 9.051, 5.003], [3.307, 2.272, 7.338], [2.811, 7.476, 4.649], [6.54, 7.791, 8.349], [7.938, 9.79, 6.626], [9.69, 5.073, 6.996], [10.285, 5.372, 10.583], [3.674, 0.76, 9.723], [3.54, 5.551, 2.11], [2.865, 9.436, 9.109], [6.03, 3.071, 2.991], [1.107, 1.757, 4.712], [1.421, 5.115, 7.7], [1.156, 10.326, 10.889], [0.332, 2.666, 6.965], [1.617, 2.624, 9.88], [9.165, 7.509, 7.549], [4.507, 0.422, 3.471], [1.575, 9.405, 3.186], [0.768, 7.372, 9.305], [6.875, 8.416, 2.489], [10.7, 10.054, 5.16], [5.099, 9.576, 10.422], [7.507, 3.688, 7.198], [3.045, 2.791, 2.856], [0.428, 4.396, 4.416], [3.73, 4.342, 5.504], [0.882, 6.254, 2.147], [5.722, 2.291, 8.916], [7.917, 0.468, 9.716], [7.686, 8.473, 10.561], [5.895, 5.599, 6.607], [4.19, 9.046, 1.935], [5.12, 10.425, 7.738], [0.258, 3.406, 1.441], [7.137, 10.978, 3.951], [5.455, 6.147, 3.834], [7.884, 3.017, 0.208], [10.408, 8.207, 0.667], [0.956, 8.59, 7.114], [2.997, 0.498, 1.233], [9.077, 2.622, 4.847], [7.527, 5.454, 9.218], [9.575, 2.92, 8.879], [8.743, 1.977, 2.479], [6.181, 1.813, 5.715], [9.056, 4.984, 2.976], [9.035, 10.315, 1.534], [11.031, 7.278, 5.172], [9.47, 0.976, 7.025]], "Sn": [[0.849, 9.359, 9.006], [8.313, 1.018, 0.764], [5.595, 9.806, 3.138], [10.638, 6.051, 3.642], [7.339, 1.941, 4.008], [0.642, 6.762, 0.162], [4.714, 8.588, 8.662], [7.78, 5.96, 7.152], [9.847, 0.836, 9.008], [6.594, 6.789, 10.341], [0.303, 0.625, 6.193], [9.403, 3.098, 6.749], [8.504, 8.379, 1.327], [1.424, 8.86, 5.175], [3.228, 9.803, 0.21], [3.655, 2.752, 9.443]]}}, "structure_relaxed_by_dft": {"cubic_cell_side_angstrom": 11.047, "positions_angstrom": {"In": [[3.035, 6.007, 8.864], [10.702, 2.598, 3.332], [6.245, 10.751, 5.959], [7.361, 6.396, 3.293], [2.276, 4.171, 1.313], [5.238, 3.499, 6.82], [9.158, 4.391, 0.988], [8.194, 9.074, 8.545], [0.316, 4.093, 9.264], [1.846, 3.64, 5.942], [2.419, 0.574, 3.459], [5.792, 0.379, 9.813], [7.419, 3.369, 9.292], [3.116, 0.215, 7.694], [4.707, 7.032, 5.579], [0.02, 6.67, 7.295], [1.148, 1.415, 0.448], [4.702, 1.825, 1.758], [0.078, 9.864, 1.752], [4.418, 4.349, 3.557], [9.101, 8.597, 5.334], [2.898, 7.458, 2.534]], "O": [[10.166, 1.222, 10.915], [8.012, 6.796, 5.251], [4.276, 4.418, 8.585], [0.869, 0.25, 8.146], [7.626, 6.247, 1.009], [2.225, 8.019, 0.589], [9.371, 7.741, 3.149], [3.982, 3.193, 0.312], [4.625, 6.963, 10.071], [0.515, 0.778, 2.37], [6.282, 0.647, 0.915], [2.255, 10.678, 5.779], [3.681, 7.415, 7.404], [9.98, 9.876, 9.147], [1.908, 5.272, 10.533], [5.338, 9.05, 4.995], [3.302, 2.264, 7.322], [2.809, 7.467, 4.656], [6.531, 7.783, 8.323], [7.928, 9.781, 6.602], [9.672, 5.075, 6.948], [10.264, 5.365, 10.584], [3.664, 0.747, 9.722], [3.53, 5.546, 2.119], [2.862, 9.417, 9.094], [6.036, 3.08, 2.989], [1.115, 1.757, 4.717], [1.41, 5.107, 7.69], [1.156, 10.313, 10.886], [0.33, 2.664, 6.966], [1.616, 2.613, 9.866], [9.145, 7.501, 7.541], [4.514, 0.43, 3.488], [1.576, 9.381, 3.183], [0.764, 7.359, 9.291], [6.867, 8.403, 2.486], [10.688, 10.05, 5.144], [5.096, 9.553, 10.42], [7.491, 3.684, 7.178], [3.041, 2.784, 2.862], [0.43, 4.387, 4.407], [3.72, 4.346, 5.503], [0.872, 6.245, 2.144], [5.712, 2.278, 8.909], [7.911, 0.456, 9.695], [7.685, 8.456, 10.54], [5.881, 5.598, 6.598], [4.179, 9.047, 1.944], [5.126, 10.409, 7.735], [0.264, 3.39, 1.43], [7.15, 10.969, 3.937], [5.439, 6.145, 3.828], [7.865, 3.006, 0.203], [10.393, 8.198, 0.657], [0.942, 8.589, 7.11], [3.001, 0.5, 1.243], [9.08, 2.601, 4.844], [7.519, 5.451, 9.199], [9.561, 2.927, 8.873], [8.744, 1.988, 2.466], [6.174, 1.823, 5.7], [9.036, 4.978, 2.983], [9.016, 10.302, 1.529], [11.016, 7.271, 5.171], [9.452, 0.973, 7.019]], "Sn": [[0.848, 9.349, 9.004], [8.304, 1.013, 0.759], [5.597, 9.805, 3.128], [10.623, 6.043, 3.643], [7.343, 1.943, 3.999], [0.638, 6.753, 0.161], [4.707, 8.573, 8.654], [7.766, 5.963, 7.127], [9.844, 0.839, 8.999], [6.589, 6.778, 10.328], [0.298, 0.626, 6.187], [9.39, 3.099, 6.743], [8.496, 8.365, 1.321], [1.421, 8.849, 5.173], [3.224, 9.793, 0.215], [3.652, 2.741, 9.432]]}}, "run_times": ["r²SCAN response to a field in our DFT code, 4 runs (103 atoms): 29 to 44 s each on one H100."]}